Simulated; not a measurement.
{"subject": "Segregation of P in place of Ru to the coincidence interface of RuAl(110) with Ti-terminated TiN(111)", "series": ["Guests in place of Ru at the coincidence interface of RuAl(110) with Ti-terminated TiN(111), in which the guest changes", "P in place of Ru at the interfaces of RuAl (CsCl type), in which the other material or the faces that meet changes"], "method": "Plane-wave PAW r²SCAN, at a cutoff of 510 eV, with no spin–orbit coupling, zero-point energy or entropy. The periodic cell has 303 sites and one guest for every 1.64 nm² of the interface, 8.9 Å from its images. Its size is fixed, and its second interface, whose atoms are held, is 12.9 Å away across the RuAl. The learned potential PET-MAD proposed forms at the interface from 101 starts. r²SCAN relaxed 10 of those forms, mostly the likeliest to be lowest. The perfect crystal, in a cell of 128 sites, was searched likewise. Throughout, the perfect crystal included, the guest replaces one Ru atom. It may prefer another sort of site, which isn't compared here. A guest beside a vacancy wasn't tried, and a large one may lie lower there. Nor was it tried on the sites of the TiN or inside that, where it may lie lower. Relaxations ran to 0.015 eV/Å, looser than the program's default, on 3 k-points with a Gaussian smearing of 0.25 eV. Each energy is a single point on 17 k-points, at a smearing of 0.15 eV, with a search for lower electronic states, extrapolated to no smearing. In those the program solves a few k-points and interpolates to the rest, which isn't its default, and the search's trials take a coarser mesh. The other cells' meshes are about as dense. The other methods are such single points on r²SCAN's lowest structures, scaled to their own volume of RuAl: PBEsol (480 eV, lengths × 0.9975) and RPBE (480 eV, lengths × 1.0131). Neighbours are an element's atoms up to 1.25 times as far as its nearest. A segregation energy is a form's energy less that of the guest's lowest form in the perfect crystal, so a negative one means that the interface binds it. The perfect crystal's lowest form was also relaxed in r²SCAN in a cell of 432 sites. That changes its lowest energy by -0.10 eV in r²SCAN, and the segregation energies count from there. PBEsol and RPBE take r²SCAN's change. Whether the guest would dissolve or precipitate isn't tested.", "known_errors": "In our tests on 6 cases at interfaces, twice the area moved the lowest segregation energy by 0.04 eV on average (8% of the mean size, and at most 0.11 eV), and the change in the work of separation by 0.07 eV on average (8% of the mean size, and at most 0.18 eV). Harder searches on other potentials found a form over 0.05 eV lower, in the bulk or at the interface, in none of 20 random cases, and on the faces in 4 of 20. None of those tests had a compound wire or SiO2. ", "lab_check": "Too few measurements could be compared to pass or fail our segregation energies at interfaces. Against the only one, a loosely measured enthalpy at Al's interface with Al₂O₃, r²SCAN bound the guest too weakly, by 57% of the measured size.", "clean_interface": {"method": "r²SCAN", "surface_cells_of_wire_and_partner": [13, 21], "angle_between_their_shortest_lattice_vectors_deg": 11.3, "wire_strain_percent": 0, "partner_principal_strains_percent": [1.7, -1.2], "wire_thickness_A": 12.9, "partner_thickness_A": 9.5, "wire_atoms_in_a_full_layer": 26, "wire_atoms_added_at_the_interface": 0, "wires_outer_layers": [{"atoms": 26, "spacing_from_the_partners_first_layer_A": 2.29}], "pairs_across_the_interface": {"Al-N": {"shortest_A": 3.57}, "Al-Ti": {"shortest_A": 2.63, "within_3.37_A": {"pairs_per_nm2": 20.8, "mean_A": 2.97}}, "Ru-N": {"shortest_A": 3.34}, "Ru-Ti": {"shortest_A": 2.37, "within_3.67_A": {"pairs_per_nm2": 28.1, "mean_A": 2.94}}}, "work_of_separation_J_m2": 4.7, "work_of_parting_one_layer_within_the_wire_J_m2": 4.18, "found_by": "learned potentials' searches over translations and the number of the wire's formula units, with the lowest forms relaxed in r²SCAN. The orientation and termination were chosen, and the interface was kept sharp."}, "doubts": ["Some of these results are doubtful; see the notes after them."], "in_the_perfect_crystal": [{"form": "in place of Ru", "r²SCAN": {"site_without_the_guest": {"neighbours": "8 Al at a mean 2.58 Å and 6 Ru at a mean 2.98 Å", "Voronoi_volume_A3": 13.3}, "guest_to_neighbours_A": {"Al": [2.57, 2.64, 2.66, 2.7, 2.74, 2.78, 2.79, 2.87], "Ru": [2.71, 2.77, 2.8, 3.04, 3.06, 3.12]}, "guest_Voronoi_volume_A3": 14.4, "largest_move_of_the_host_A": 0.19, "guest_Bader_charge_e": -1.28}}], "at_the_interface": [{"form": "in place of Ru, 1.5 Å from the plane", "such_places_per_nm2": 0.61, "note": "The guest has moved to a site of the host's other element, or that element has taken its own, so this is more than one defect.", "r²SCAN": {"site_without_the_guest": {"neighbours": "1 Ti at a mean 2.40 Å, 6 Al at a mean 2.62 Å and 4 Ru at a mean 3.09 Å", "Voronoi_volume_A3": 14.4}, "guest_off_that_site_A": 2.86, "guest_to_neighbours_A": {"Ru": [2.29, 2.32, 2.33, 2.42, 2.48], "Ti": [2.56], "Al": [2.69, 2.76, 2.89, 3.0, 3.22]}, "guest_Voronoi_volume_A3": 12.6, "largest_move_of_the_host_A": 2.35, "guest_Bader_charge_e": -0.64, "segregation_energy_eV": -0.79}}, {"form": "in place of Ru, 1.0 Å from the plane", "such_places_per_nm2": 0.61, "r²SCAN": {"site_without_the_guest": {"neighbours": "3 Ti at a mean 2.71 Å, 6 Al at a mean 2.66 Å and 4 Ru at a mean 3.04 Å", "Voronoi_volume_A3": 14.4}, "guest_to_neighbours_A": {"Ru": [2.56, 2.8, 2.89], "Al": [2.57, 2.66, 2.86, 2.96, 3.04, 3.04], "Ti": [2.61, 2.63, 2.67]}, "guest_Voronoi_volume_A3": 14.9, "largest_move_of_the_host_A": 0.33, "guest_Bader_charge_e": -1.46, "segregation_energy_eV": -0.64}}, {"form": "in place of Ru, 1.1 Å from the plane", "such_places_per_nm2": 0.61, "r²SCAN": {"site_without_the_guest": {"neighbours": "2 Ti at a mean 2.69 Å, 6 Al at a mean 2.63 Å and 4 Ru at a mean 3.00 Å", "Voronoi_volume_A3": 14.3}, "guest_off_that_site_A": 0.55, "guest_to_neighbours_A": {"Al": [2.44, 2.52, 2.94, 2.94], "Ti": [2.46, 2.69, 2.88], "Ru": [2.61, 2.67, 2.79]}, "guest_Voronoi_volume_A3": 14.6, "largest_move_of_the_host_A": 0.33, "guest_Bader_charge_e": -1.52, "segregation_energy_eV": -0.56}}, {"form": "in place of Ru, 0.7 Å from the plane (the roomiest site)", "such_places_per_nm2": 0.61, "r²SCAN": {"site_without_the_guest": {"neighbours": "2 Ti at a mean 2.58 Å, 6 Al at a mean 2.65 Å and 4 Ru at a mean 3.11 Å", "Voronoi_volume_A3": 14.6}, "guest_off_that_site_A": 0.69, "guest_to_neighbours_A": {"Al": [2.44, 2.45, 2.73, 2.96], "Ru": [2.47], "Ti": [2.48, 2.52, 2.65]}, "guest_Voronoi_volume_A3": 14.8, "largest_move_of_the_host_A": 0.18, "guest_Bader_charge_e": -1.79, "segregation_energy_eV": -0.55}}, {"form": "in place of Ru, 1.1 Å from the plane", "such_places_per_nm2": 0.61, "r²SCAN": {"site_without_the_guest": {"neighbours": "1 Ti at a mean 2.37 Å, 6 Al at a mean 2.61 Å and 4 Ru at a mean 3.00 Å", "Voronoi_volume_A3": 14.3}, "guest_off_that_site_A": 0.57, "guest_to_neighbours_A": {"Al": [2.49, 2.49, 2.64, 2.65, 2.71, 2.74], "Ru": [2.58, 2.62, 2.64, 2.69], "Ti": [2.65]}, "guest_Voronoi_volume_A3": 13.5, "largest_move_of_the_host_A": 0.54, "guest_Bader_charge_e": -1.37, "segregation_energy_eV": -0.48}}, {"form": "in place of Ru, 1.0 Å from the plane", "such_places_per_nm2": 0.61, "r²SCAN": {"site_without_the_guest": {"neighbours": "6 Al at a mean 2.65 Å, 3 Ti at a mean 2.75 Å, 4 Ru at a mean 3.02 Å and 1 N at a mean 3.34 Å", "Voronoi_volume_A3": 14.3}, "guest_to_neighbours_A": {"Ru": [2.54, 2.87, 2.88], "Al": [2.57, 2.67, 2.79, 2.94, 2.97, 2.99], "Ti": [2.61, 2.64, 2.73], "N": [3.22]}, "guest_Voronoi_volume_A3": 14.7, "largest_move_of_the_host_A": 0.27, "guest_Bader_charge_e": -1.44, "segregation_energy_eV": -0.47}}, {"form": "in place of Ru, 0.8 Å from the plane", "such_places_per_nm2": 0.61, "r²SCAN": {"site_without_the_guest": {"neighbours": "1 Ti at a mean 2.38 Å, 6 Al at a mean 2.62 Å and 4 Ru at a mean 3.07 Å", "Voronoi_volume_A3": 14.3}, "guest_off_that_site_A": 0.63, "guest_to_neighbours_A": {"Al": [2.36, 2.6, 2.75, 2.77], "Ti": [2.46, 2.68, 2.69], "Ru": [2.53, 2.85]}, "guest_Voronoi_volume_A3": 14.6, "largest_move_of_the_host_A": 0.37, "guest_Bader_charge_e": -1.73, "segregation_energy_eV": -0.45}}, {"form": "in place of Ru, 3.4 Å from the plane (the tightest site)", "such_places_per_nm2": 0.61, "r²SCAN": {"site_without_the_guest": {"neighbours": "8 Al at a mean 2.55 Å and 6 Ru at a mean 3.01 Å", "Voronoi_volume_A3": 12.9}, "guest_off_that_site_A": 0.41, "guest_to_neighbours_A": {"Al": [2.45, 2.49, 2.65, 2.67, 2.74, 2.76, 2.8, 2.81], "Ru": [2.47, 2.49, 2.81, 3.07]}, "guest_Voronoi_volume_A3": 13.4, "largest_move_of_the_host_A": 0.25, "guest_Bader_charge_e": -1.32, "segregation_energy_eV": -0.21}}], "lowest_form": {"segregation_energy_eV": {"r²SCAN": -0.64, "PBEsol": -0.77, "RPBE": -0.67}, "agreement": "The methods agree on the sign. In r²SCAN, PBEsol and RPBE the interface binds the guest. They span 0.13 eV, or 17% of the largest."}, "cohesion": {"method": "The cell is parted between its two materials by 13 Å of vacuum, with a dipole correction, and relaxed. The change in the work of separation is the guest's energy on the faces less that in its lowest form at the interface (Rice and Wang's measure), so a positive one strengthens it and a negative one embrittles it. This is ideal brittle parting, with no plasticity, and it matters only as far as the guest gathers there. r²SCAN relaxed 3 of the potential's forms on the faces. The two materials stay joined at the cell's second interface.", "lab_check": "This sort missed its lab check, of the sign of a guest's effect on adhesion. With the guest in the lowest form that counted on either face, r²SCAN (in some cases r²SCAN+rVV10) had the right sign in 12 of 13 cases where it lowers a measured adhesion, and in 6 of 11 where it raises one (3 of 11 before we found values on oxides' faces unsound, and stopped counting them). With the guest kept on the wire's face those were 9 of 13 and 9 of 11. Most of the measurements are loose, and a bare face can be far more reactive than a real one.", "doubts": ["Some of these results are doubtful; see the notes after them."], "with_the_guest_on_the_face_of_the_wire": {"form": "in place of Ru, 0.2 Å beneath the outermost plane of the face of RuAl", "r²SCAN": {"site_without_the_guest": {"neighbours": "6 Al at a mean 2.58 Å and 4 Ru at a mean 2.98 Å"}, "guest_to_neighbours_A": {"Al": [2.57, 2.57, 2.69, 2.69, 2.72, 2.72], "Ru": [2.75, 2.76, 2.76, 2.78]}, "largest_move_of_the_host_A": 0.22, "guest_Bader_charge_e": -1.31, "change_in_work_function_eV": -0.02, "segregation_energy_eV": -1.99}, "change_in_work_of_separation_eV_per_guest": {"r²SCAN": -1.35, "PBEsol": -1.22, "RPBE": -1.16}, "at_this_coverage": {"r²SCAN": {"J_m2": -0.13, "percent_of_the_clean_work": -2.8}}, "agreement": "The methods agree on the sign. In r²SCAN, PBEsol and RPBE it lowers the work of this parting, which isn't the easiest. They span 0.19 eV, or 14% of the largest."}, "with_the_guest_on_the_face_of_the_other_material": {"form": "1.8 Å beyond the outermost plane of the face of TiN, with one Ru site left empty on the other face", "r²SCAN": {"site_without_the_guest": {"neighbours": "6 Al at a mean 2.58 Å and 4 Ru at a mean 2.99 Å"}, "guest_to_neighbours_A": {"Ti": [2.4, 2.4, 2.52], "N": [3.28, 3.41, 3.41]}, "largest_move_of_the_host_A": 0.09, "guest_Bader_charge_e": -1.33, "change_in_work_function_eV": 0.13, "segregation_energy_eV": -2.58}, "change_in_work_of_separation_eV_per_guest": {"r²SCAN": -1.94, "PBEsol": -1.64, "RPBE": -1.89}, "at_this_coverage": {"r²SCAN": {"J_m2": -0.19, "percent_of_the_clean_work": -4.0}}, "agreement": "The methods agree on the sign. In r²SCAN, PBEsol and RPBE it lowers the work of separation of the interface. They span 0.30 eV, or 15% of the largest."}, "notes_on_the_results": {"doubts": ["In r²SCAN, PBEsol and RPBE, on the faces, the cell without the guest is magnetic, and the guest can change its moments.", "The clean RuAl parts more easily within itself, so this isn't where the joint would break, and its own atoms may also gain by staying on the other face."]}}, "structure": {"about": "The lowest form at the interface, relaxed in r²SCAN, in Å, from the guest outwards. The interface is normal to z.", "cell": [[-2.983, 8.436, 0.0], [-17.896, -4.218, 0.0], [0.049, 0.296, 22.402]], "atoms": "P 0.00 0.00 0.00; Ru -2.54 -0.25 -0.22; Al 1.62 1.97 -0.30; Ti -0.41 -1.70 1.94; Ti 1.60 0.46 2.04; Al -1.64 2.05 -0.45; Ti -1.37 1.06 2.04; Ru 0.02 1.63 -2.27; Al 1.38 -2.48 -0.40; Ru 2.87 -0.32 -0.14; Al 1.55 -0.41 -2.49; Al -1.48 -0.44 -2.61; Al -1.60 -2.54 -0.47; N 0.26 1.63 3.16; N 1.24 -1.19 3.14; Ru 0.02 -2.56 -2.52; N -1.74 -0.58 3.12; Ru -0.11 3.92 -0.17; Ti 0.66 3.33 2.04; Ti 2.63 -2.32 2.06; Ti -3.46 -1.08 1.92; Ru 3.01 1.70 -2.35; Ru -2.91 1.70 -2.55; Ti -0.07 -0.06 4.36; Ru -0.21 -4.51 -0.27; Ru 2.97 -2.48 -2.39; Ru 0.06 -0.44 -4.55; Ru -2.92 -2.54 -2.51; N -0.70 -3.38 3.12; N 3.22 1.03 3.21; N -2.71 2.25 3.09; Al 1.50 3.83 -2.35; Al -4.41 1.69 -0.65; Al -1.46 3.82 -2.46; Al 4.57 1.69 -0.34; Ti 3.54 2.70 2.03; Ti 4.54 -0.11 1.97; Ti -2.35 -3.91 1.94; Ti -2.30 3.94 1.94; Ru 3.06 3.96 -0.09; Al 4.39 -2.43 -0.36; Al 1.52 1.68 -4.49; Al -4.36 -0.44 -2.55; Al -4.34 -2.62 -0.48; Al -1.41 1.68 -4.60; Al 4.50 -0.40 -2.36; Ti -4.40 1.75 1.97; Ti 1.89 2.18 4.40; Ti -1.07 2.79 4.34; Ti -2.09 -2.23 4.30; Ti 0.91 -2.83 4.35; Ti 2.90 -0.65 4.36; Ti -3.07 0.57 4.30; Ru 3.05 -0.41 -4.51; Al 1.56 -2.54 -4.59; Al -1.46 -2.54 -4.66; N 2.27 3.86 3.22; Ru -2.94 -0.43 -4.65; Al -1.51 -4.67 -2.53; N -3.72 -2.78 3.09; N 4.24 -1.77 3.17; N 2.28 -3.98 3.18; Ru -5.58 -0.49 -0.27; Ru -3.04 -4.78 -0.22; N -4.76 0.05 3.09; N -0.43 -1.71 5.57; N -1.42 1.10 5.57; N 1.57 0.50 5.62; Ru 0.06 3.77 -4.49; Ru 5.99 -0.43 -0.14; Al 4.54 3.79 -2.34; N 0.57 3.32 5.62; N 2.56 -2.30 5.62; Ru 3.03 3.79 -4.46; Al 4.53 1.69 -4.48; N -3.41 -1.11 5.54; Ru -2.93 3.79 -4.59; Ti -5.41 -3.30 1.97; Ti 5.60 -2.92 2.03; Ru -5.90 1.62 -2.57; Al -4.42 1.69 -4.67; Ru 6.04 1.66 -2.37; Ti 4.86 1.58 4.41; Ti -4.04 3.37 4.29; Ti -6.50 -0.48 1.93; Al 1.54 -0.44 -6.60; Ti 3.91 -3.44 4.40; Ti -5.09 -1.63 4.28; Al 4.51 -2.54 -4.51; Al -1.43 -0.44 -6.70; Ru -5.87 -2.58 -2.49; Ru 0.07 1.67 -6.67; Al -4.42 -2.55 -4.64; Al -4.42 -4.70 -2.48; N 5.19 3.27 3.19; Ru 5.99 -2.52 -2.39; N 6.18 0.45 3.20; Ti -1.74 -0.56 6.81; Ti 0.22 1.66 6.86; Ti 6.44 2.11 2.01; Ti 1.22 -1.16 6.86; N -5.72 2.87 3.11; Ru 6.13 3.72 -0.10; Ru -2.95 -4.66 -4.61; Ru 0.06 -2.56 -6.71; N 3.55 2.72 5.65; N -2.41 -3.92 5.55; N -2.41 3.91 5.57; N 4.55 -0.09 5.64; N -4.40 1.71 5.54; Ti 3.90 4.39 4.39; Ti -4.05 -4.44 4.31; Ti 5.86 -1.23 4.36; Ru 3.03 1.68 -6.60; Al -7.31 1.50 -0.53; Ru -5.90 -0.45 -4.61; Ru 6.02 -0.43 -4.46; Ru -2.91 1.67 -6.74; Ti -6.07 1.18 4.30; Ru -5.89 -4.78 -0.17; Ti -0.78 -3.38 6.78; Ti 3.22 1.04 6.88; Ti 5.55 4.93 2.00; Ti -2.76 2.25 6.82; Al -7.23 -2.65 -0.42; Ru 3.06 -2.56 -6.63; N -6.76 -2.16 3.09; Al -7.33 -0.50 -2.47; Al 1.55 3.78 -6.59; Al -1.41 3.78 -6.65; Ti 7.50 -0.63 1.96; Ru -2.93 -2.54 -6.76; Al 7.65 1.58 -0.37; Al 7.53 -0.45 -2.36; Al 7.52 -2.50 -0.40; Al 4.54 -0.42 -6.55; N -0.11 -0.03 8.05; Ti -7.42 2.40 2.00; Al -4.43 -0.42 -6.74; Ti -0.77 4.46 6.83; Ti 2.23 3.85 6.88; N 7.20 -2.34 3.16; N -5.73 -4.95 3.16; Ti -3.75 -2.78 6.79; Ti 4.19 -1.75 6.90; Ti -4.71 0.03 6.78; Al -1.43 -4.66 -6.71; N -7.77 0.68 3.12; Ru 6.03 3.78 -4.48; N 5.54 -2.90 5.64; N -5.39 -3.31 5.57; N -6.38 -0.51 5.56; N 0.84 -2.84 8.00; N -2.12 -2.25 7.97; N -3.07 0.58 7.99; N 1.89 2.20 8.08; N -1.11 2.80 8.04; N 2.86 -0.63 8.11; Ru -8.66 -0.57 -0.19; Al 7.57 3.73 -2.38; Ru 6.05 5.86 -2.42; Ru 0.08 -0.48 -8.77; Ru -5.91 -4.67 -4.56; Al 4.52 3.80 -6.58; N 6.53 2.12 5.63; Al -7.41 1.66 -4.65; Al 7.52 1.67 -4.52; Ti 6.86 3.79 4.36; Al 1.55 1.66 -8.76; Ti 7.85 0.99 4.38; Al -7.36 -4.70 -2.39; Al -7.39 -2.55 -4.59; Ru 9.06 -0.54 -0.15; Ru 6.01 1.70 -6.60; Al -1.40 1.64 -8.85; Ti -7.04 -3.82 4.34; Ti -8.47 -2.69 2.03; N 8.13 2.67 3.15; Al 7.52 -2.54 -4.51; Ru -5.92 1.69 -6.75; Ru 3.05 -0.46 -8.64; Ti -8.06 -1.02 4.32; Ti 5.23 3.25 6.91; Al -4.43 -4.64 -6.71; Al 1.61 -2.59 -8.77; Ti 6.22 0.44 6.88; Ru 6.03 -2.53 -6.61; N 5.54 4.93 5.62; Ru -5.92 -2.52 -6.74; Ru -2.92 -0.45 -8.84; Ru -8.86 1.61 -2.47; Ti 1.52 0.57 9.19; Al -1.40 -2.57 -8.87; Ti -5.72 2.84 6.83; Ti -0.51 -1.72 9.18; Ti -1.43 1.18 9.20; Ti -7.41 -5.42 1.98; N 7.53 -0.69 5.62; Ru 9.06 1.62 -2.43; N -7.38 2.31 5.56; Ru 0.09 3.76 -8.76; Al 7.59 5.76 -0.41; N 3.83 -3.43 8.05; N 7.16 5.51 3.14; N -5.04 -1.66 8.00; N 4.92 1.56 8.10; N -4.10 3.37 8.01; Ti -9.43 0.11 1.98; N 9.16 -0.13 3.19; Ti -6.71 -2.18 6.83; Ti 0.53 3.32 9.23; Ti -3.39 -1.08 9.16; Ti 2.45 -2.32 9.25; Al 4.49 1.70 -8.68; Ru 3.04 3.79 -8.72; Ru -8.88 -0.45 -4.54; Al 7.52 -0.41 -6.55; N 3.87 4.40 8.09; Al -7.42 -0.41 -6.69; Ru -2.88 3.75 -8.81; Ti 8.85 -1.80 4.35; Al -4.40 1.67 -8.87; N -4.07 -4.49 8.02; N 5.86 -1.25 8.08; N -6.03 1.15 7.98; Ru 9.02 -0.44 -4.50; Al 4.59 -2.55 -8.70; Ti -9.07 1.80 4.34; Ti 7.18 -2.38 6.87; Ti -5.71 -5.02 6.83; Al -4.44 -2.52 -8.88; Ti -2.49 3.93 9.13; Ti -2.47 -3.91 9.15; Ti 4.53 -0.12 9.23; Ti 3.60 2.69 9.25; Ti -7.70 0.62 6.80; Ti -4.38 1.71 9.22; Ru -2.91 -4.65 -8.83; N -8.38 -2.71 5.59; Ru 6.03 -0.39 -8.63; Al 7.52 5.88 -4.57; Ru -5.95 -0.39 -8.84; Al 7.50 3.81 -6.62; N -7.38 -5.52 5.59; Al 1.64 -0.57 -10.67; N -9.37 0.10 5.59; Al -1.41 -0.55 -10.84; Al -7.41 -4.63 -6.64; Ti 8.21 2.63 6.86; Ti -6.29 -0.50 9.17; Ti 5.47 -2.91 9.25; Ti -5.40 -3.32 9.19; Ru 0.09 1.56 -11.09; Ru 5.99 3.84 -8.73; N 6.91 3.78 8.09; Ru -8.91 1.70 -6.71; Ti 7.19 5.44 6.84; Ru 8.99 1.71 -6.67; N 7.91 0.93 8.07; Ru 0.25 -2.61 -11.04; N -7.01 -3.90 8.04; N -7.98 -1.06 8.04; Ru 9.00 -2.51 -6.65; Ru 2.97 1.56 -10.98; Ti 9.22 -0.19 6.85; Al 4.55 -0.43 -10.55; Al 1.66 3.74 -10.78; Al -1.28 3.72 -10.85; Ru -5.94 -4.59 -8.81; Ru -2.88 1.62 -11.09; Ti 6.65 2.10 9.26; Al 7.46 1.75 -8.74; Al -7.43 1.73 -8.86; Ru 3.27 -2.58 -10.95; Al -4.48 -0.40 -10.87; Ru -2.90 -2.61 -11.13; Al 7.52 -2.50 -8.74; Al -7.45 -2.47 -8.83; Ti 5.56 4.92 9.22; Al -1.32 -4.69 -10.84; Ti 7.56 -0.78 9.18; Ti -7.35 2.24 9.23; N 8.86 -1.87 8.03; N -9.01 1.74 7.99; Al 4.46 3.84 -10.74; Ru 5.82 1.75 -10.91; Ru 8.98 -0.35 -8.73; Ru -8.94 -0.36 -8.78; Al -4.41 -4.61 -10.83; Ru -5.92 1.73 -11.08; Ti -8.31 -2.71 9.21; Ru 6.13 -2.42 -10.99; Ru -6.02 -2.43 -11.12; Al 7.47 5.97 -8.82; Al 7.45 -0.26 -10.67; Ti -9.28 0.08 9.15; Ti -7.35 -5.62 9.20; Al -7.55 -0.29 -10.85; Al 7.37 3.91 -10.79; Al -7.48 -4.48 -10.80; Ru 8.80 1.84 -11.02; Ru -8.96 1.84 -11.07; Ru 8.98 -2.40 -11.05"}, "notes_on_the_results": {"doubts": ["A form at the interface that relaxed about 0.1 eV lower isn't counted, since in it the guest or a host's atom moved to the other element's site."]}, "run_times": ["relaxations with the learned potential PET-MAD, which propose the guest's sites, 3 runs (128 to 303 atoms): 65 to 1,107 s each on 16 vCPUs (AMD EPYC).", "r²SCAN relaxation, 3 runs (128 atoms): 60 to 338 s each on 8 vCPUs (AMD EPYC, Intel Xeon).", "r²SCAN single point, with a search for lower electronic states, in the DFT code, 13 runs (128 to 303 atoms): 28 to 275 s each on one H200.", "r²SCAN single point, with a search for lower electronic states, in the DFT code (128 atoms): 369 s on 16 vCPUs (Intel Xeon).", "PBEsol stresses of the perfect crystal, for its lattice, in the DFT code (2 atoms): 5 s on 16 vCPUs (AMD EPYC).", "PBEsol single point, with a search for lower electronic states, in the DFT code (128 atoms): 128 s on 16 vCPUs (AMD EPYC).", "PBEsol single point, with a search for lower electronic states, in the DFT code, 6 runs (128 to 303 atoms): 22 to 67 s each on one H200.", "RPBE stresses of the perfect crystal, for its lattice, in the DFT code (2 atoms): 5 s on 16 vCPUs (AMD EPYC).", "RPBE single point, with a search for lower electronic states, in the DFT code (128 atoms): 234 s on 16 vCPUs (AMD EPYC).", "RPBE single point, with a search for lower electronic states, in the DFT code, 3 runs (128 to 303 atoms): 24 to 60 s each on one H100.", "r²SCAN relaxation, 8 runs (303 atoms): 16 to 99 s each on one H200.", "r²SCAN relaxation, 11 runs (303 atoms): 559 to 988 s each on 16 vCPUs (AMD EPYC, Intel Xeon).", "RPBE single point, with a search for lower electronic states, in the DFT code, 3 runs (303 atoms): 43 to 68 s each on one H200.", "r²SCAN single point, with a search for lower electronic states, in the DFT code, 4 runs (128 to 432 atoms): 31 to 256 s each on one H100.", "r²SCAN relaxation (432 atoms): 22 s on one H100."]}